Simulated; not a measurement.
{"formula": "BaCo(SeO3)2", "space_group": "C2/c", "property": "band gap", "method": {"name": "HSE06, without phonons or spin–orbit coupling", "program": "dft", "known_error": "In our tests on 44 magnetic insulators of 3d metals, HSE06 missed the measured gap, mostly an edge of absorption, by 0.7 eV on average, and was usually too wide."}, "notes": ["Whether the gap is direct is judged in the zone of the magnetic cell, which is twice as large as the crystal's primitive cell and folds its bands.", "Excitations within a partly filled d shell can absorb light far below this gap.", "The remaining notes are on the crystal's structure and ground state.", "r²SCAN+U can choose the wrong magnetic order, or give one to a crystal that really has none."], "caution": "The crystal's structure or ground state is in some doubt; see the notes after the results.", "values": {"band_gap_eV": 4.14, "gap_type": "direct", "least_direct_gap_eV": 4.14, "sizes_of_the_largest_moments_within_atomic_spheres_μB": {"Co": 2.55}}, "structure": {"cell": {"a": 7.894, "b": 5.291, "c": 15.915, "beta": 95.13}, "sites": [["Ba", "4e", 0, 0.0238, 0.25], ["Co", "4a", 0, 0, 0], ["Se", "8f", 0.1492, 0.4994, 0.4074], ["O", "8f", 0.0386, 0.2232, 0.9034], ["O", "8f", 0.0094, 0.2831, 0.0844], ["O", "8f", 0.1843, 0.4678, 0.3057]], "relaxed_in": "r²SCAN+U (U = 2.3 eV on Co)", "starting_structure": "a calculated one from the Open Quantum Materials Database"}, "ground_state": {"method": "r²SCAN+U", "program": "dft", "energy_above_hull_meV_per_atom": 44, "band_gap_eV": 3.29, "magnetic_order": "antiferromagnetic"}, "notes_on_the_results": {"notes": ["The remaining notes are on the crystal's structure and ground state.", "The crystal lies 44 meV per atom above another structure of this formula, one from the Materials Project in space group Pnma."]}, "run_times": {"this_property": ["HSE06 single point with band energies (40 atoms, 8 k-points, bands at 4 k-points, spin-polarised): 70 s on 32 vCPUs (AMD EPYC)."]}}